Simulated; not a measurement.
{"formula": "MgTl", "space_group": "Pm-3m", "property": "plasma frequency and Fermi velocity", "method": {"name": "r²SCAN", "program": "The DFT code and BoltzTraP2 26.3.1", "known_error": "In our tests on 28 metals, its plasma frequencies missed the measured ones by 13% in the median and were mostly too high, most of all in the magnets Fe and FeSn, at 1.7 and 2.6 times the measured."}, "notes": ["BoltzTraP2 interpolated the bands from 168 irreducible k-points. The sums over the Fermi surface are at 300 K, without spin–orbit coupling. The plasma frequency is Drude's, unscreened. All electrons are taken to have one mean free path λ, which isn't calculated. Correlations that make electrons heavier are left out."], "values": {"plasma_frequency_eV": 9.64, "rms_fermi_velocity_1e5_m_per_s": 15.6, "resistivity_times_mean_free_path_1e-16_ohm_m2": 8.64}, "structure": {"cell": {"a": 3.631}, "sites": [["Mg", "1a", 0, 0, 0], ["Tl", "1b", 0.5, 0.5, 0.5]], "relaxed_in": "r²SCAN", "starting_structure": "a measured one from the Crystallography Open Database"}, "ground_state": {"method": "r²SCAN", "program": "dft", "energy_above_hull_meV_per_atom": 12, "magnetic_order": "none"}, "notes_on_the_results": {"notes": ["On their own k-mesh, these sums have 0.35 states per eV and atom at the Fermi level."]}, "run_times": {"this_property": ["r²SCAN single point with band energies, 3 runs (2 atoms, 11×11×11 k-mesh): from 6 s (bands at 70 k-points) to 10 s (bands at 320 k-points) on 4 vCPUs (AMD EPYC), summing to 24 s.", "BoltzTraP2, band interpolation and Boltzmann transport, 2 runs (2 atoms, 3 bands): 8 s (70 irreducible k-points) and 10 s (168 irreducible k-points) on 4 vCPUs (AMD EPYC).", "Together these used 2.8 vCPU-minutes."]}}